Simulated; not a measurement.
{"formula": "In2TeSe4", "space_group": "I4/m", "property": "point defect", "of": {"defect": "interstitial Se"}, "method": {"name": "DD-RSH-CAM supercell at one k-point, with the atoms held where r²SCAN+rVV10 left them after a search in PBEsol, and corrected for its size", "program": "VASP 6.6.1, with our DFT code for the band gap and the permittivities, and pydefect 0.10.1 for the correction", "known_error": "This sort of defect wasn't checked systematically, but donors' levels deeper than 0.1 eV were 0.4 eV from measured ones on average, and anion vacancies' 0.2 eV."}, "notes": ["Charges from +2 to −2 were calculated, in a supercell of 56 atoms whose images lie 12.8 Å apart. There, at one mean-value k-point, away from Γ, VASP relaxed 16 defect structures with PBEsol, and then, with r²SCAN+rVV10, the best at each charge that the defect held. A relaxation stops, often at its first step in the second functional, once it is predicted to gain under 4 meV more in the first or 8 meV in the second, and that gain is counted. One that runs out of steps may have up to 50 meV left. The size correction (after Kumagai and Oba) uses a static permittivity of 10 to 23 by axis.", "Only its likeliest places were calculated, so a lower one may have been missed. Only the nearest neighbours are listed, so longer bonds may be left out.", "The remaining notes are on the crystal's structure and ground state.", "The gap in r²SCAN+rVV10 is typically 20 to 30% too narrow, by our tests."], "caution": "Some of these results are doubtful; see the notes after them.", "values": {"host_band_gap_eV": 2.19, "stable_charges": [2, 0, -2], "further_charges_may_be_stable": true, "transition_levels": [{"charges": "+2/0", "above_valence_band_eV": 0.62, "below_conduction_band_eV": 1.57}, {"charges": "0/-2", "above_valence_band_eV": 1.89, "below_conduction_band_eV": 0.3}]}, "structure": {"cell": {"a": 7.566, "c": 6.965}, "sites": [["In", "4d", 0, 0.5, 0.25], ["Te", "2a", 0, 0, 0], ["Se", "8h", 0.1891, 0.3236, 0]], "relaxed_in": "r²SCAN+rVV10", "starting_structure": "a calculated one from the Alexandria database"}, "ground_state": {"method": "r²SCAN+rVV10", "program": "our DFT code", "energy_above_hull_meV_per_atom": 0, "magnetic_order": "none"}, "notes_on_the_results": {"notes": ["VASP then ran DD-RSH-CAM on six of the defect's structures and on the perfect cell, with the atoms held. Those are the states that were stable in r²SCAN or might become so, and the hybrid hasn't tested any other charge. The valence-band top is the perfect cell's highest level, moved by r²SCAN's step from its k-point to the true top, and the gap of 2.2 eV is DD-RSH-CAM's by our DFT code. These values leave out spin–orbit coupling, which hardly changes the ground state's gap. DD-RSH-CAM's share of exact exchange falls from 100% at short range to 11% at long range, which is the inverse of the crystal's electronic permittivity, and is half way between at 0.4 Å.", "As the Fermi level rises through the gap, the defect's charge goes from +2 to 0, then −2. (+2/0) lies 0.62 eV above the valence-band top and 1.57 eV below the conduction-band bottom. It takes more than one electron at once, but there the charge +1 lies 0.06 eV higher, so near that a negative U isn't shown. (0/−2) lies 1.89 eV above the valence-band top and 0.30 eV below the conduction-band bottom. It takes more than one electron at once (negative U), and there the charge −1 lies 0.10 eV higher.", "Counting from the valence-band top, the study from r²SCAN+rVV10's energies, in HSE06's gap of 2.1 eV, has (+2/+1) at 0.58 eV; (+1/0) at 0.58 eV; (0/−2) at 1.72 eV. That puts (+2/+1) 1.47 eV, (+1/0) 1.47 eV and (0/−2) 0.33 eV below HSE06's conduction-band bottom.", "At a charge of −2, it has 1 Te at 2.50 Å and 1 In at 2.70 Å, and one Te atom has moved 0.9 Å away from it. At a charge of 0, it has 1 Se at 2.38 Å and 1 In at 2.59 Å, and one Se atom has moved 1.0 Å away from it. At a charge of +2, it has 4 Se at 2.65 to 3.18 Å and 1 Te at 2.70 Å.", "Not every starting structure settled in the search for a distortion that traps a hole at a charge of −2, so a lower state at a charge of −1 may have been missed."]}, "run_times": {"this_property": ["Our DFT code, r²SCAN DFPT permittivity and Born charges with their ground state (7 atoms, 72 k-points, 6×6×6 k-mesh for the density and further k-points of its own for the field's response): 28 s on 16 vCPUs (AMD EPYC).", "Our DFT code, RPA@r²SCAN dielectric matrix at one q-point with its ground state (7 atoms, 3 k-points, 832 empty bands, 150 eV screening cutoff): 13 s on 16 vCPUs (AMD EPYC).", "Our DFT code, DD-RSH-CAM single point (7 atoms, 45 k-points): 29 s on 16 vCPUs (AMD EPYC).", "Our DFT code, DD-RSH-CAM's screened stand-in single point with band energies (7 atoms, 45 k-points, bands at 8 k-points): 93 s on 16 vCPUs (Intel Xeon).", "Our DFT code, r²SCAN single point, 2 runs (7 atoms): 5 s (45 k-points) and 33 s (192 k-points) on 4 vCPUs (Intel Xeon Platinum 8488C).", "Our DFT code, r²SCAN single point with band energies, 5 runs (7 atoms): from 5 s (45 k-points, bands at 43 k-points) to 15 s (45 k-points, bands at 57 k-points) on 4 vCPUs, summing to 53 s.", "Our DFT code, HSE06 single point with band energies (7 atoms, 45 k-points, bands at 7 k-points): 72 s on 16 vCPUs (Intel Xeon).", "Our DFT code, r²SCAN DFPT Γ-point phonons, permittivity and Born charges with their ground state (7 atoms, 72 k-points, 6×6×6 k-mesh for the density and further k-points of its own for the field's response): 3.3 min on 4 vCPUs (Intel Xeon Platinum 8375C).", "pydefect, finite-size charge corrections, 26 runs: 1 to 4 s each on 4 vCPUs (AMD EPYC), summing to 63 s.", "Its runs, timed or not, include those on the perfect crystal, and the semilocal search for the defect's structures."]}}